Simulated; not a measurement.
{"formula": "Sc4PTe3", "space_group": "Cmmm", "property": "relaxed structure and formation energy", "method": {"name": "r²SCAN", "program": "dft", "known_error": "On compounds other than oxides and halides in our tests, it missed measured formation enthalpies by 0.06 eV per atom and volumes by 1.6% on average. Its competing phases and elements may have used any of our builds. Put on one zero, their energies agreed within 0.13 meV per atom in nine of ten, but about one magnetic run in fifty ended in another state."}, "notes": ["A learned potential took the relaxation's first steps, and DFT finished it. No distortion of lower symmetry was looked for, except any that an order of spins or orbitals brings, so the crystal may be unstable against one.", "The values with spin–orbit coupling rest on a further run, with no atom moved. All the others leave it out.", "The hull is built from a list of measured and predicted phases of these elements, in the same method. Most of those were relaxed by a learned potential and then loosely by DFT, which in a few left the potential's cell as it was.", "In our tests the cohesive energies of 22 transition metals missed by 0.4 eV per atom on average, and a compound carries its elements' errors in proportion.", "The states at the Fermi level are averaged over about 0.1 eV.", "A label such as Sc1 counts that element's sites, in the structure's order.", "The formation energy is relative to hcp Sc (ferromagnetic in r²SCAN, unlike the real metal; the moments lower that metal by about 40 meV per Sc atom), black P (measured enthalpies usually start from red P or else from white P, which lies higher) and trigonal Te.", "Our list of phases has no other structure of this formula, so none was compared."], "values": {"formation_energy_eV_per_atom": -1.434, "energy_above_hull_meV_per_atom": 44, "cohesive_energy_eV_per_atom": 4.72, "band_gap_eV": 0.0, "states_at_fermi_level_per_eV_per_atom": 0.49, "unenhanced_sommerfeld_coefficient_mJ_per_K2_per_mol_of_atoms": 1.16, "density_g_per_cm3": 5.17, "volume_Å3_per_atom": 23.81, "magnetic_order": "none", "formation_energy_with_spin_orbit_eV_per_atom": -1.427, "band_gap_with_spin_orbit_eV": 0.0, "states_at_fermi_level_with_spin_orbit_per_eV_per_atom": 0.49, "dimensions_of_bonding": 3, "is_polar": false, "nearest_neighbours_Å": {"Sc–P": 2.58, "Sc–Te": 2.89}, "neighbours": {"Sc1": "2 P at 2.65 Å, 4 Te (2 at 2.90 and 2 at 3.11 Å) and 5 Sc (1 at 3.48 and 4 at 3.70 Å) [ScP₂Te₄ octahedron, angles 80 to 98°]", "Sc2": "1 P at 2.58 Å, 5 Te (4 at 2.89 and 1 at 3.19 Å) and 4 Sc at 3.70 Å [ScPTe₅ octahedron, uneven bonds, angles 84 to 96°]", "P": "6 Sc (2 at 2.58 and 4 at 2.65 Å)", "Te1": "6 Sc (4 at 3.11 and 2 at 3.19 Å)", "Te2": "6 Sc (4 at 2.89 and 2 at 2.90 Å)"}, "lowest_mixture_of_other_formulas": [{"formula": "ScTe", "space_group": "P6_3/mmc", "share_of_atoms": 0.5, "formation_energy_eV_per_atom": -1.342, "structure_is_from": "the Materials Project"}, {"formula": "Sc2PTe", "space_group": "P6_3/mmc", "share_of_atoms": 0.5, "formation_energy_eV_per_atom": -1.615, "structure_is_by_analogy": true}], "energy_above_that_mixture_meV_per_atom": 44}, "structure": {"cell": {"a": 8.243, "b": 11.539, "c": 4.006}, "sites": [["Sc", "4g", 0.289, 0, 0], ["Sc", "4j", 0, 0.2767, 0.5], ["P", "2c", 0.5, 0, 0.5], ["Te", "2d", 0, 0, 0.5], ["Te", "4e", 0.25, 0.25, 0]], "relaxed_in": "r²SCAN", "before_relaxation": {"source": "a calculated one from the Alexandria database", "space_group": "Cmmm", "cell": {"a": 8.253, "b": 11.543, "c": 4.005}, "sites": [["Sc", "4g", 0.2896, 0, 0], ["Sc", "4j", 0, 0.2765, 0.5], ["P", "2c", 0.5, 0, 0.5], ["Te", "2d", 0, 0, 0.5], ["Te", "4e", 0.25, 0.25, 0]]}}, "notes_on_the_results": {"notes": ["Through its 2 P and 4 Te, Sc1 shares edges with 12 Sc, and corners with 6 Sc (Sc–P/Te–Sc 180°). Through its 1 P and 5 Te, Sc2 shares edges with 12 Sc, and corners with 6 Sc (Sc–P/Te–Sc 180°).", "No lower state came from starting with parallel or opposed spins."]}, "run_times": {"relaxation_and_ground_state": ["The learned potential PET-MAD, first guess at the structure, which DFT may not use (8 atoms): 15 s on 4 vCPUs (AMD EPYC).", "r²SCAN single point, 9 runs (8 atoms): from 11 s (180 k-points, light settings) to 30 s (180 k-points, spin-polarised, light settings) on 4 vCPUs (AMD EPYC), summing to 2.6 min.", "r²SCAN single point, 3 runs (16 atoms, spin-polarised, light settings): from 11 s (108 k-points) to 16 s (90 k-points) on 16 vCPUs (AMD EPYC), summing to 38 s.", "r²SCAN relaxation (8 atoms, 224 k-points, 5 steps): 9 s on 16 vCPUs (AMD EPYC).", "r²SCAN single point with band energies (8 atoms, 240 k-points, bands at 185 k-points): 11 s on 16 vCPUs (AMD EPYC).", "r²SCAN single point with density of states (8 atoms, 96 k-points, 768-point k-mesh for the density of states): 19 s on 4 vCPUs (AMD EPYC).", "r²SCAN+SOC single point with density of states (8 atoms, 96 k-points, 768-point k-mesh for the density of states): 23 s on 16 vCPUs (AMD EPYC).", "Together these used 34 vCPU-minutes."]}}